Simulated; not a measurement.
{"case": "F as an interstitial at the interface of SiO₂ on Si₀.₅Ge₀.₅(001)", "method": "The results below are calculated by density functional theory, and not measured. Each follows the name of its functional. The learned potential PET-MAD relaxed 379 starting structures. From its lowest, the roomiest holes, forms found in other regions and displacements of the best, r²SCAN in our DFT code (PAW, 500 eV, Gaussian smearing of 0.1 eV) relaxed 43 to 0.02 eV/Å on a shifted 3×3 k-mesh, and gave the listed sites' values on 5×5. The slab has a dipole correction. Its two ends are held, at the distance that PET-MAD's relaxation or else the clean cell gave, unless r²SCAN's stress across it was over 0.3 GPa and so reset that. HSE06, also in our DFT code, ran on the whole cell at r²SCAN's structures. Its value is its difference from r²SCAN on 2×2, added to r²SCAN's. Taking that on 2×2 with another shift instead moves the energies and shifts that are given by up to 0.02 eV. For the lower density, only each region's lowest site, and any undistorted rival of a distorted one, were relaxed again by r²SCAN in a wider cell, with spin where they had it and values on 3×3. The meshes leave a change of under about 0.03 eV between the densities unresolved. A site has spin only where a moment is given. Nothing has spin–orbit coupling.", "check_against_measurements": "This method failed its check against measurements: at Si/SiO₂, r²SCAN missed six segregation energies from silicon's interior by 0.46 eV (root mean square), binding all five donors and acceptors 0.4 to 0.5 eV too weakly, and HSE06 did no better. Four energies that involve the oxide's interior put the dopant 2.5 to 4.6 eV too high there, and five potential steps missed measured changes in the band offset, mostly at unknown densities of dopant, by 1.06 eV, against 0.64 eV for guessing no change. No measurement tested the offsets themselves, which site is lowest, or any interface but SiO₂ on Si and on SiC.", "numerical_checks": "In 13 cases at insulators, r²SCAN single points in VASP came within 0.06 eV of our DFT code's for one segregation energy each and any shift, and a finer k-mesh moved those by up to 0.03 eV. A longer search found one lower site for that energy, of N by 0.18 eV, and a form of Se in Si that only a dense sheet can take.", "limits": "This is one ordered interface at 0 K, with one dopant atom in each cell. It has no steps, dislocations, vacancies, clusters or second phases, which can dominate a real sample, and nothing tests whether so much of the dopant would dissolve.", "interface": "Calculated figures here are r²SCAN's, unless another method is named. The slab has 30 Å of Si₀.₅Ge₀.₅(001), at r²SCAN's lattice constant (a = 5.549 Å), under 16 Å of SiO₂. The Si₀.₅Ge₀.₅ is an ordered stand-in for the random alloy, in which every atom has two Ge and two Si neighbours. Its top plane was made of pure Si, so that no Ge bonds to O. The oxide is one small network of SiO₄ tetrahedra, of about 2.2 g/cm³ on average, which stands in for the glass but repeats with the cell. The middle of its widest cage is about 3.0 Å from the nearest atom. No bond dangles, and hydrogen closes both outer faces. The cell has four Si atoms that bond both to O and to the semiconductor, with which they are counted. They lie in one plane, and each has two O neighbours. Two O atoms each bridge two of them. It is from 144 networks that were annealed by switching bonds under a model of springs. Of the denser ones, the learned potential PET-MAD picked and annealed four of low energy, and r²SCAN's energies chose among those. A real interface has many local structures, and this is only one. It was relaxed in r²SCAN with its top free, and its outer atoms at both ends are held from then on. Two dozen coolings of 3 ps with PET-MAD, which began at 700 to 1900 K, all returned to it.", "definitions": "The segregation energy is that of the cell with F on the lowest site found at the interface, less that with it on the lowest found in one side's interior, both as an interstitial. It is negative where the dopant prefers the interface, which reaches from about 3.9 Å under the boundary to 3.4 Å over it. The boundary is the height at which Si₀.₅Ge₀.₅, below, meets SiO₂. The energies in sites count from that lowest site at the interface. Every cell is neutral and has one dopant, so in an interior too the dopants form a sheet. Its carriers can pass to the other side, 1 to 2 nm away, so that reference isn't a bulk crystal's at a set Fermi level. The shift, or potential step, is the rise that the dopant gives to the bands of SiO₂ against those of Si₀.₅Ge₀.₅, from the electrostatic potential at each side's deep atoms. F was also tried in place of Ge, O or Si, with DFT only where the potential put that near the lowest. Sites that replace different atoms are compared at the chemical potentials that the crystals Si, Ge and SiO₂ set, which is the oxygen-poor limit, with silica or germania in the quartz form.", "warnings": ["Some of these results are doubtful; see the notes after them."], "dopant_density_in_1e14_per_cm2": 1.62, "segregation_energy_eV": {"from the interior of Si₀.₅Ge₀.₅": {"r2SCAN": -1.67, "HSE06": -1.65}, "from the interior of SiO₂": {"r2SCAN": null, "HSE06": null}}, "potential_step_eV": {"r2SCAN": 0.33, "HSE06": 0.3}, "lowest_site_at_the_interface": {"relaxed_in": "r2SCAN", "place": "the interface", "sort": "as an interstitial", "height_over_the_boundary_A": 1.1, "neighbours": "1 Si at 1.61 Å", "largest_move_of_another_atom_A": 0.9}, "partition_energy_eV": {"inside SiO₂ less inside Si₀.₅Ge₀.₅": {"r2SCAN": null, "HSE06": null}}, "at_a_lower_density_in_r2SCAN": {"dopant_density_in_1e14_per_cm2": 0.81, "segregation_energy_eV": {"from the interior of Si₀.₅Ge₀.₅": -1.46, "from the interior of SiO₂": null}, "potential_step_eV": 0.26, "neighbours_at_the_interface": "1 Si at 1.62 Å"}, "over_all_sorts_of_site_in_r2SCAN": {"lowest_sort": {"at the interface": "in place of O", "inside Si₀.₅Ge₀.₅": "as an interstitial"}, "segregation_energy_eV": {"from the interior of Si₀.₅Ge₀.₅": -1.79}, "potential_step_eV": -0.17}, "sites": [{"relaxed_in": "r2SCAN", "place": "the interior of Si₀.₅Ge₀.₅", "sort": "as an interstitial", "height_over_the_boundary_A": -13.1, "neighbours": "1 Si at 1.77 Å", "counts_as_the_interface": false, "energy_eV": {"r2SCAN": 1.67, "HSE06": 1.65}}, {"relaxed_in": "r2SCAN", "place": "the interior of Si₀.₅Ge₀.₅", "sort": "as an interstitial", "height_over_the_boundary_A": -12.7, "neighbours": "1 Si at 1.77 Å", "counts_as_the_interface": false, "energy_eV": {"r2SCAN": 1.68}}, {"relaxed_in": "r2SCAN", "place": "the interface", "sort": "as an interstitial", "height_over_the_boundary_A": 0.9, "neighbours": "1 Si at 1.61 Å", "largest_move_of_another_atom_A": 0.8, "counts_as_the_interface": true, "energy_eV": {"r2SCAN": 0.4}, "potential_step_eV": {"r2SCAN": 0.3}}, {"relaxed_in": "r2SCAN", "place": "the interface", "sort": "as an interstitial", "height_over_the_boundary_A": 1.1, "neighbours": "1 Si at 1.61 Å", "largest_move_of_another_atom_A": 0.9, "counts_as_the_interface": true, "energy_eV": {"r2SCAN": 0.0, "HSE06": 0.0}, "potential_step_eV": {"r2SCAN": 0.33, "HSE06": 0.3}}, {"relaxed_in": "r2SCAN", "place": "the interface", "sort": "as an interstitial", "height_over_the_boundary_A": 1.2, "neighbours": "1 Si at 1.60 Å", "largest_move_of_another_atom_A": 0.9, "counts_as_the_interface": true, "energy_eV": {"r2SCAN": 0.25}, "potential_step_eV": {"r2SCAN": 0.22}}, {"relaxed_in": "r2SCAN", "place": "the interface", "sort": "as an interstitial", "height_over_the_boundary_A": 1.2, "neighbours": "1 Si at 1.60 Å", "largest_move_of_another_atom_A": 1.0, "counts_as_the_interface": true, "energy_eV": {"r2SCAN": 0.12, "HSE06": 0.1}, "potential_step_eV": {"r2SCAN": 0.28, "HSE06": 0.26}}, {"relaxed_in": "r2SCAN", "place": "the interface", "sort": "in place of O", "height_over_the_boundary_A": 1.4, "neighbours": "1 Si at 1.59 Å", "replaces_atom": 157, "moved_off_that_site_A": 1.4, "largest_move_of_another_atom_A": 1.0, "moment_muB": {"r2SCAN": 1.0}, "counts_as_the_interface": true, "energy_eV": {"r2SCAN": -0.12, "HSE06": -0.3}, "potential_step_eV": {"r2SCAN": -0.17, "HSE06": -0.18}}, {"relaxed_in": "r2SCAN", "place": "the interior of SiO₂", "sort": "as an interstitial", "height_over_the_boundary_A": 6.3, "neighbours": "1 Si at 1.65 Å", "moment_muB": {"r2SCAN": 0.6}, "counts_as_the_interface": false, "energy_eV": {"r2SCAN": 2.48}, "raises_the_upper_ends_levels_against_the_lowers_by_eV": {"r2SCAN": 2.57}}, {"relaxed_in": "r2SCAN", "place": "the interior of SiO₂", "sort": "in place of O", "height_over_the_boundary_A": 9.2, "neighbours": "1 Si at 1.58 Å", "replaces_atom": 126, "moved_off_that_site_A": 1.2, "moment_muB": {"r2SCAN": 1.0}, "counts_as_the_interface": false, "energy_eV": {"r2SCAN": 1.03}, "raises_the_upper_ends_levels_against_the_lowers_by_eV": {"r2SCAN": 0.35}}], "change_in_an_electrons_potential_energy": {"about": "In r²SCAN, with the dopant on that lowest site: the median over the other atoms in slices of 4 Å, against the deep atoms of Si₀.₅Ge₀.₅.", "height_over_the_boundary_A": [-29, -25, -22, -18, -14, -10, -6, -2, 2, 6, 10, 14], "eV": [0.0, 0.0, 0.0, 0.0, 0.01, 0.02, 0.05, 0.14, 0.25, 0.33, 0.33, 0.32]}, "why_null": ["For r²SCAN's segregation energy from SiO₂, HSE06's segregation energy from SiO₂, r²SCAN's partition energy, HSE06's partition energy and the lower density's energy from SiO₂: inside SiO₂ the dopant trades charge with Si₀.₅Ge₀.₅, so that its energy there is largely that of charging the slab, and depends on its depth."], "structures": {"about": "Cartesian positions in Å, both relaxed in r²SCAN. The doped one has the lowest site at the interface, and began from PET-MAD's relaxed structure. Atoms count from 1.", "cell": [[7.8476, 0.0, 0.0], [0.0, 7.8476, 0.0], [0.0, 0.0, 60.2923]], "boundary_z": 37.01, "held_atoms": [81, 82, 83, 84, 85, 86, 87, 88, 89, 90, 91, 92, 93, 94, 95, 96, 100, 104, 105, 116, 118, 119, 120, 121, 128, 129, 136, 147, 151, 164], "clean": ["Si 3.935 1.485 36.465", "Si 3.934 6.178 36.492", "Si 0.022 1.631 36.516", "Si 7.799 6.354 36.513", "Si 5.907 1.876 35.210", "Ge 5.880 5.977 35.155", "Ge 1.969 1.931 35.192", "Si 1.937 5.871 35.258", "Ge 5.925 3.896 33.881", "Si 5.856 0.029 33.719", "Ge 1.991 7.792 33.775", "Si 1.926 3.933 33.876", "Ge 3.903 3.900 32.489", "Si 3.929 0.024 32.372", "Ge 7.838 7.802 32.385", "Si 0.021 3.930 32.461", "Si 3.930 1.968 31.041", "Ge 3.905 5.878 31.046", "Ge 7.832 1.985 31.045", "Si 0.022 5.831 31.035", "Si 5.863 1.946 29.663", "Ge 5.907 5.883 29.653", "Ge 1.979 1.999 29.646", "Si 1.946 5.841 29.654", "Ge 5.908 3.891 28.256", "Si 5.863 0.013 28.283", "Ge 1.985 7.820 28.283", "Si 1.940 3.941 28.245", "Ge 3.904 3.894 26.869", "Si 3.944 0.013 26.889", "Ge 7.826 7.821 26.893", "Si 0.017 3.939 26.867", "Si 3.944 1.930 25.491", "Ge 3.903 5.905 25.492", "Ge 7.826 1.972 25.492", "Si 0.017 5.866 25.491", "Si 5.866 1.933 24.104", "Ge 5.906 5.907 24.102", "Ge 1.983 1.974 24.104", "Si 1.941 5.864 24.106", "Ge 5.907 3.897 22.720", "Si 5.865 0.016 22.711", "Ge 1.983 7.820 22.713", "Si 1.941 3.939 22.720", "Ge 3.901 3.898 21.332", "Si 3.943 0.016 21.325", "Ge 7.826 7.822 21.326", "Si 0.019 3.939 21.331", "Si 3.942 1.939 19.941", "Ge 3.902 5.902 19.941", "Ge 7.826 1.980 19.941", "Si 0.019 5.861 19.941", "Si 5.865 1.939 18.554", "Ge 5.906 5.903 18.552", "Ge 1.982 1.981 18.552", "Si 1.941 5.862 18.554", "Ge 5.907 3.898 17.164", "Si 5.864 0.017 17.167", "Ge 1.983 7.822 17.166", "Si 1.940 3.941 17.165", "Ge 3.901 3.900 15.779", "Si 3.943 0.017 15.777", "Ge 7.824 7.824 15.780", "Si 0.019 3.941 15.776", "Si 3.941 1.941 14.391", "Ge 3.903 5.904 14.390", "Ge 7.827 1.979 14.390", "Si 0.017 5.865 14.391", "Si 5.864 1.942 13.008", "Ge 5.907 5.904 12.999", "Ge 1.983 1.980 12.999", "Si 1.940 5.866 13.008", "Ge 5.915 3.896 11.613", "Si 5.855 0.023 11.621", "Ge 1.991 7.820 11.613", "Si 1.932 3.947 11.621", "Ge 3.897 3.902 10.248", "Si 3.947 0.019 10.216", "Ge 7.821 7.825 10.248", "Si 0.023 3.943 10.216", "Si 3.924 1.962 8.850", "Ge 3.924 5.886 8.850", "Ge 0.000 1.962 8.850", "Si 0.000 5.886 8.850", "Si 5.886 1.962 7.463", "Ge 5.886 5.886 7.463", "Ge 1.962 1.962 7.463", "Si 1.962 5.886 7.463", "H 5.886 0.808 6.528", "H 5.886 3.116 6.528", "H 5.886 4.697 6.500", "H 5.886 7.075 6.500", "H 1.962 3.151 6.500", "H 1.962 0.773 6.500", "H 1.962 7.040 6.528", "H 1.962 4.732 6.528", "Si 3.317 4.917 39.231", "Si 2.543 6.625 47.849", "Si 4.702 6.402 43.521", "Si 1.276 5.886 52.466", "Si 2.407 2.810 44.075", "Si 6.101 1.882 45.882", "Si 5.127 5.834 49.516", "Si 1.563 0.877 51.573", "Si 4.183 4.765 52.261", "Si 7.362 7.456 44.523", "Si 4.293 2.177 39.441", "Si 2.154 5.763 45.045", "Si 3.389 7.517 41.107", "Si 3.296 1.524 46.653", "Si 0.172 6.763 49.862", "Si 5.273 3.320 43.318", "Si 0.854 0.900 42.207", "Si 5.178 2.858 48.457", "Si 0.302 4.100 38.575", "Si 4.535 1.782 51.199", "Si 6.879 2.539 40.665", "H 0.487 5.499 53.637", "H 5.272 0.819 52.019", "H 4.815 5.151 53.525", "H 0.978 2.011 52.295", "O 3.849 2.551 43.381", "O 1.325 2.146 43.108", "O 6.036 3.032 44.728", "O 1.849 4.416 38.824", "O 2.557 5.582 46.606", "O 3.882 6.501 48.743", "O 3.007 1.284 50.965", "O 4.755 5.722 51.084", "O 6.176 2.803 42.092", "O 2.504 0.290 47.296", "O 5.855 1.844 39.630", "O 2.329 2.160 45.544", "O 5.380 4.380 48.894", "O 4.597 7.319 42.179", "O 0.367 5.742 51.118", "O 0.260 1.508 40.841", "O 7.404 3.920 40.001", "O 7.552 0.121 43.010", "O 7.289 0.845 45.562", "O 0.726 6.501 44.964", "O 0.561 0.410 50.374", "O 3.892 2.276 37.886", "O 5.930 6.730 44.507", "O 3.322 6.622 44.335", "O 2.057 4.368 44.255", "O 1.745 7.447 52.578", "O 3.289 6.204 40.185", "O 1.200 6.335 48.694", "O 6.322 2.523 47.353", "O 2.573 4.925 52.368", "O 7.542 5.377 37.798", "O 0.031 0.067 37.059", "O 2.003 7.670 41.910", "O 5.282 1.914 49.764", "O 6.485 6.703 49.354", "O 0.110 2.722 37.735", "O 4.013 3.675 40.016", "O 3.507 1.010 40.217", "O 4.687 1.076 45.939", "O 4.097 5.304 37.863", "O 3.887 7.760 36.923", "O 4.933 4.870 43.086", "O 4.521 3.218 51.947", "O 3.714 2.624 47.778"], "doped": ["Si 3.973 1.488 36.410", "Si 4.040 6.154 36.473", "Si -0.080 1.758 36.445", "Si 8.428 6.654 37.101", "Si 5.871 1.921 35.077", "Ge 5.983 5.897 35.134", "Ge 1.949 1.952 35.208", "Si 1.956 5.935 35.248", "Ge 5.880 3.916 33.766", "Si 5.870 -0.021 33.721", "Ge 1.979 7.832 33.759", "Si 1.877 3.959 33.887", "Ge 3.825 3.928 32.435", "Si 3.927 0.022 32.362", "Ge 7.829 7.807 32.353", "Si 0.003 3.936 32.407", "Si 3.910 1.967 31.016", "Ge 3.873 5.901 31.003", "Ge 7.827 1.985 31.004", "Si 0.019 5.842 30.994", "Si 5.845 1.958 29.635", "Ge 5.890 5.894 29.624", "Ge 1.968 1.991 29.603", "Si 1.928 5.855 29.597", "Ge 5.894 3.900 28.224", "Si 5.846 0.024 28.251", "Ge 1.970 7.826 28.225", "Si 1.932 3.941 28.207", "Ge 3.895 3.900 26.829", "Si 3.934 0.020 26.843", "Ge 7.803 7.830 26.849", "Si 0.004 3.943 26.832", "Si 3.935 1.937 25.447", "Ge 3.894 5.910 25.449", "Ge 7.811 1.981 25.449", "Si 0.004 5.871 25.453", "Si 5.855 1.940 24.057", "Ge 5.896 5.910 24.058", "Ge 1.971 1.981 24.063", "Si 1.929 5.869 24.065", "Ge 5.897 3.903 22.672", "Si 5.856 0.020 22.667", "Ge 1.973 7.826 22.671", "Si 1.931 3.945 22.677", "Ge 3.891 3.903 21.285", "Si 3.933 0.020 21.281", "Ge 7.817 7.826 21.281", "Si 0.011 3.944 21.284", "Si 3.934 1.943 19.894", "Ge 3.893 5.906 19.893", "Ge 7.819 1.984 19.893", "Si 0.012 5.865 19.893", "Si 5.857 1.943 18.506", "Ge 5.899 5.907 18.504", "Ge 1.976 1.984 18.503", "Si 1.934 5.866 18.504", "Ge 5.901 3.902 17.115", "Si 5.858 0.021 17.117", "Ge 1.977 7.826 17.115", "Si 1.935 3.945 17.115", "Ge 3.895 3.903 15.727", "Si 3.938 0.020 15.726", "Ge 7.819 7.827 15.728", "Si 0.014 3.944 15.725", "Si 3.937 1.944 14.338", "Ge 3.900 5.906 14.337", "Ge 7.823 1.982 14.337", "Si 0.013 5.868 14.338", "Si 5.861 1.944 12.953", "Ge 5.903 5.905 12.945", "Ge 1.979 1.981 12.945", "Si 1.937 5.868 12.954", "Ge 5.913 3.897 11.557", "Si 5.853 0.025 11.565", "Ge 1.989 7.821 11.557", "Si 1.930 3.949 11.566", "Ge 3.895 3.902 10.192", "Si 3.946 0.020 10.159", "Ge 7.819 7.826 10.192", "Si 0.022 3.944 10.159", "Si 3.924 1.962 8.792", "Ge 3.924 5.886 8.792", "Ge 0.000 1.962 8.792", "Si 0.000 5.886 8.792", "Si 5.886 1.962 7.405", "Ge 5.886 5.886 7.405", "Ge 1.962 1.962 7.405", "Si 1.962 5.886 7.405", "H 5.886 0.808 6.471", "H 5.886 3.116 6.471", "H 5.886 4.697 6.442", "H 5.886 7.075 6.442", "H 1.962 3.151 6.442", "H 1.962 0.773 6.442", "H 1.962 7.040 6.471", "H 1.962 4.732 6.471", "Si 3.301 4.875 39.224", "Si 2.547 6.625 47.848", "Si 4.710 6.404 43.511", "Si 1.276 5.886 52.466", "Si 2.413 2.812 44.078", "Si 6.107 1.883 45.881", "Si 5.130 5.832 49.516", "Si 1.563 0.877 51.573", "Si 4.183 4.765 52.261", "Si 7.371 7.461 44.508", "Si 4.314 2.126 39.409", "Si 2.161 5.767 45.039", "Si 3.397 7.474 41.086", "Si 3.303 1.525 46.656", "Si 0.174 6.763 49.861", "Si 5.278 3.322 43.322", "Si 0.871 0.903 42.197", "Si 5.186 2.856 48.459", "Si 0.262 4.152 38.585", "Si 4.535 1.782 51.199", "Si 6.879 2.538 40.672", "H 0.487 5.499 53.637", "H 5.272 0.819 52.019", "H 4.815 5.151 53.525", "H 0.978 2.011 52.295", "O 3.855 2.552 43.384", "O 1.335 2.141 43.113", "O 6.037 3.040 44.735", "O 1.840 4.337 38.801", "O 2.561 5.585 46.602", "O 3.885 6.498 48.742", "O 3.007 1.284 50.965", "O 4.755 5.722 51.084", "O 6.181 2.796 42.100", "O 2.509 0.291 47.296", "O 5.876 1.819 39.636", "O 2.337 2.165 45.549", "O 5.387 4.378 48.895", "O 4.605 7.320 42.169", "O 0.367 5.742 51.118", "O 0.282 1.532 40.836", "O 7.375 3.932 40.005", "O 7.565 0.119 42.993", "O 7.295 0.852 45.547", "O 0.735 6.510 44.956", "O 0.562 0.410 50.373", "O 3.953 2.243 37.843", "O 5.940 6.734 44.494", "O 3.331 6.621 44.328", "O 2.060 4.369 44.252", "O 1.745 7.447 52.578", "O 3.299 6.106 40.248", "O 1.203 6.335 48.692", "O 6.330 2.517 47.356", "O 2.573 4.925 52.368", "O 7.567 5.514 37.882", "O -0.229 0.214 36.998", "O 2.015 7.675 41.886", "O 5.286 1.912 49.767", "O 6.487 6.703 49.354", "O -0.034 2.867 37.641", "O 4.001 3.616 39.981", "O 3.532 0.929 40.141", "O 4.693 1.076 45.939", "O 4.083 5.303 37.863", "O 4.046 7.754 36.799", "O 4.940 4.870 43.080", "O 4.521 3.218 51.947", "O 3.722 2.623 47.780", "F 1.737 -0.780 38.145"]}, "notes_on_the_results": {"warnings": ["At the interface r²SCAN puts F 0.12 eV lower in place of O, so the main values aren't those of its lowest site.", "The doped cell has a partly filled band. So its step includes the band bending in Si₀.₅Ge₀.₅ by any carriers that balance the dopant's charge, and isn't a change in the band offset.", "In r²SCAN the segregation energy from Si₀.₅Ge₀.₅ changes by +0.21 eV at the lower density, so the main value isn't a lone dopant's."]}, "run_times": ["r²SCAN relaxation in our DFT code, 49 runs (165 to 330 atoms): 161 to 3,242 s each on 16 vCPUs (AMD EPYC, Intel Xeon).", "search of the dopant's sites with the learned potential PET-MAD (165 atoms): 1,209 s on 16 vCPUs (AMD EPYC).", "r²SCAN single point in our DFT code, 22 runs (2 to 166 atoms): 7 to 454 s each on 16 vCPUs (AMD EPYC, Intel Xeon).", "run in our DFT code that needed a larger machine, 4 runs (166 atoms): 668 to 2,472 s each on 16 vCPUs (AMD EPYC).", "r²SCAN relaxation in our DFT code, 6 runs (166 to 331 atoms): 349 to 912 s each on 32 vCPUs (AMD EPYC, Intel Xeon).", "r²SCAN single point in our DFT code, 10 runs (165 to 331 atoms): 165 to 1,211 s each on 32 vCPUs (AMD EPYC).", "HSE06 single point in our DFT code, 10 runs (2 to 166 atoms): 6 to 221 s each on 16 vCPUs (AMD EPYC).", "HSE06 single point in our DFT code, 3 runs (165 atoms): 211 to 229 s each on 32 vCPUs (AMD EPYC).", "r²SCAN band edges of a bulk crystal in our DFT code, 2 runs (8 atoms): 5 to 12 s each on 16 vCPUs (AMD EPYC).", "HSE06 band edges of a bulk crystal in our DFT code (8 atoms): 25 s on 16 vCPUs (AMD EPYC)."]}